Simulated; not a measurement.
{"material": "amorphous Al₁O₁.₀₉N₀.₂₇ on monolayer WSe₂", "family": "amorphous insulators on monolayer channels", "design": {"channel": "WSe2", "host": "Al", "guest": null, "share": 0.3, "nitrogen": 0.2}, "what": "one periodic stack of amorphous Al₁O₁.₀₉N₀.₂₇ and monolayer WSe₂, with two interfaces", "formula": "Al64W12H8N18O73Se24", "method": "A stack is periodic, with one perfect trigonal prismatic sheet of 12 formula units between the two faces of a film of the insulator. The film was melted and quenched alone by the learned potential PET-MAD, with every mass set to 25 u, and four hydrogens on each face, which extra anions balance (two H₂O in an oxide). Restraints kept it within 21 Å, the anions apart, and each hydrogen on an anion near its face. That potential, with D3's dispersion, laid the sheet on the film and set the stack's height. Then r²SCAN+rVV10 relaxed its atoms for up to about eight steps at Γ, and r²SCAN at one other k-point lined up the sheet and the film's middle by the potentials at their atoms. The insulator's edges are medians over 6 cells of the glass alone, which PET-MAD quenched and r²SCAN relaxed. They are from PBE0 with 1/ε∞ of exact exchange, in one snapshot of PET-MAD's zero-point and 300 K vibrations. The sheet is cut from the 2H crystal, as r²SCAN+rVV10 relaxes that. Its edges are the free sheet's in HSE06, each moved as spin–orbit coupling moves r²SCAN's. The code is our DFT code, but for the crystal, the spin–orbit shifts and the glass's ε∞, which are VASP's.", "check_against_measurements": {"summary": "This method failed its check, against 20 barriers for holes by photoemission on MoS₂ and WS₂ of one or more layers. A change of insulator was 1.31 eV off (root mean square), where 0.5 was allowed and predicting no change gives 1.28. The values were 1.0 eV off, and the worst, one each of TiO₂ and ZnO, 2.5 eV. Three changes of channel on silica were 0.95 eV off, against 0.57. Six conduction edges by internal photoemission were from 0.4 eV too low to 1.4 eV too high. These figures are from before hydrogen was tethered to the anions in the melt. The channel's gap, which the barrier for electrons subtracts, is unchecked, as are the density, the permittivity and the bonds.", "properties": {}}, "caveats": ["The barriers rest on the dipoles of the film's faces, which the potential and the assumed amount of hydrogen set, and the standard errors leave that out. The potential feels no long-range field, and nothing keeps a film unpolarised. So a stack's barriers are for the film's middle, between faces whose own can differ by 2 eV. An insulator that is grown on a sheet may meet it quite differently, and its screening of the sheet's gap isn't included.", "A stack has a gap if r²SCAN gives it over 0.3 eV at its one k-point. The others are averaged in, and the mean is unsound if they are the majority.", "By our own rule, a cell is partly crystallised if its cations' strongest Bragg peak is over half a perfect crystal's. Glassy ones have 0.15 to 0.4 of it, and some lie between.", "The hybrid's gaps of these glasses can miss those of real films by about 2 eV either way. Silica's is 9.9 eV against a measured 8.9 (Afanas'ev and Stesmans, 2000).", "The quick quench leaves defects in some films, such as molecules of water, or silicon with under four anions."], "this_stack": {"electron_barrier_ev": 0.554, "hole_barrier_ev": 3.603, "r2scan_gap_at_one_k_point_ev": 2.102}, "mean_of_all_stacks": {"electron_barrier_ev": 1.09, "hole_barrier_ev": 3.073, "percent_with_a_gap": 100.0}, "partly_crystallised": false, "strongest_bragg_peak_of_the_cations": 0.208, "closest_pair_across_without_hydrogen": {"atoms": "Se–Al", "angstrom": 2.81}, "hydrogens_on_no_anion": 0, "oxygens_with_two_or_more_hydrogens": 0, "quench_ps": 14.1, "structure_from_learned_potential": {"lattice_angstrom": [[11.424, 0.0, 0.0], [-5.712, 9.894, 0.0], [0.0, 0.0, 26.046]], "sites_fractional": [["W", 0.1752, 0.6574, 0.0506], ["Se", 0.8395, 0.3229, 0.9872], ["Se", 0.8416, 0.3251, 0.1151], ["W", 0.3416, 0.9916, 0.0518], ["Se", 0.0056, 0.6566, 0.9879], ["Se", 0.0066, 0.6554, 0.1137], ["W", 0.1739, 0.1573, 0.0519], ["Se", 0.841, 0.8245, 0.9878], ["Se", 0.8411, 0.8242, 0.1154], ["W", 0.3409, 0.491, 0.0507], ["Se", 0.0076, 0.1564, 0.9875], ["Se", 0.0073, 0.1587, 0.1155], ["W", 0.5102, 0.8246, 0.0526], ["Se", 0.1743, 0.4909, 0.9863], ["Se", 0.1739, 0.4912, 0.1135], ["W", 0.5068, 0.3239, 0.0514], ["Se", 0.1753, 0.9913, 0.988], ["Se", 0.174, 0.9905, 0.1157], ["W", 0.6736, 0.6572, 0.0517], ["Se", 0.3402, 0.3231, 0.9873], ["Se", 0.3405, 0.3251, 0.1154], ["W", 0.8409, 0.9913, 0.0518], ["Se", 0.5087, 0.6589, 0.9875], ["Se", 0.5066, 0.656, 0.1159], ["W", 0.6738, 0.1574, 0.0517], ["Se", 0.3466, 0.826, 0.9891], ["Se", 0.3402, 0.8233, 0.1156], ["W", 0.8382, 0.4888, 0.0509], ["Se", 0.5073, 0.1573, 0.9875], ["Se", 0.5077, 0.1582, 0.1158], ["W", 0.0081, 0.8252, 0.0514], ["Se", 0.6725, 0.4906, 0.9872], ["Se", 0.6735, 0.49, 0.1151], ["W", 0.0074, 0.324, 0.0506], ["Se", 0.6746, 0.9908, 0.988], ["Se", 0.6753, 0.9923, 0.1163], ["N", 0.499, 0.3841, 0.5965], ["Al", 0.675, 0.6571, 0.7237], ["O", 0.5947, 0.314, 0.2879], ["Al", 0.4432, 0.8337, 0.4314], ["Al", 0.0521, 0.4079, 0.7323], ["Al", 0.2422, 0.2585, 0.4721], ["O", 0.1445, 0.3479, 0.582], ["Al", 0.869, 0.7973, 0.7938], ["O", 0.6672, 0.3621, 0.5064], ["Al", 0.3125, 0.1899, 0.3701], ["O", 0.431, 0.0755, 0.5966], ["Al", 0.525, 0.5336, 0.4276], ["O", 0.411, 0.671, 0.6603], ["O", 0.833, 0.0011, 0.4942], ["Al", 0.2345, 0.5292, 0.4459], ["O", 0.6912, 0.6098, 0.6592], ["Al", 0.2973, 0.6694, 0.7872], ["O", 0.3813, 0.5898, 0.5593], ["O", 0.4324, 0.3606, 0.3551], ["Al", 0.3719, 0.9579, 0.3648], ["O", 0.3214, 0.1779, 0.4368], ["O", 0.15, 0.8631, 0.6082], ["N", 0.1174, 0.2212, 0.2525], ["O", 0.714, 0.4167, 0.6951], ["Al", 0.573, 0.0664, 0.6082], ["O", 0.6776, 0.186, 0.6546], ["O", 0.2402, 0.2274, 0.7446], ["Al", 0.6061, 0.3724, 0.3503], ["N", 0.1157, 0.5603, 0.4028], ["Al", 0.3741, 0.1946, 0.5718], ["Al", 0.2717, 0.0129, 0.4609], ["O", 0.0953, 0.9088, 0.4501], ["O", 0.5398, 0.9158, 0.6391], ["Al", 0.6335, 0.8352, 0.7652], ["O", 0.2145, 0.7737, 0.7844], ["O", 0.8207, 0.3603, 0.8574], ["N", 0.2078, 0.4065, 0.329], ["N", 0.5941, 0.5922, 0.4945], ["Al", 0.3907, 0.4872, 0.3365], ["O", 0.956, 0.7309, 0.3612], ["O", 0.455, 0.8591, 0.3644], ["Al", 0.4792, 0.757, 0.6017], ["Al", 0.7443, 0.9931, 0.5505], ["Al", 0.5075, 0.6946, 0.5078], ["O", 0.9576, 0.99, 0.7746], ["O", 0.5832, 0.8319, 0.4568], ["Al", 0.3688, 0.8416, 0.875], ["O", 0.1546, 0.4878, 0.2233], ["O", 0.7039, 0.9981, 0.791], ["O", 0.8565, 0.3319, 0.4607], ["O", 0.5864, 0.7961, 0.2736], ["O", 0.8386, 0.8509, 0.4206], ["Al", 0.1537, 0.6275, 0.2466], ["Al", 0.426, 0.3403, 0.7592], ["Al", 0.0816, 0.4524, 0.3457], ["O", 0.9379, 0.4707, 0.752], ["Al", 0.8474, 0.962, 0.6638], ["O", 0.8274, 0.0818, 0.7036], ["O", 0.4735, 0.6118, 0.3821], ["Al", 0.0415, 0.4221, 0.5977], ["O", 0.2404, 0.134, 0.6177], ["Al", 0.6112, 0.2385, 0.7076], ["N", 0.2268, 0.5213, 0.7446], ["Al", 0.1494, 0.0792, 0.2661], ["Al", 0.7433, 0.7351, 0.5336], ["O", 0.3711, 0.8136, 0.5659], ["O", 0.8392, 0.6755, 0.7439], ["Al", 0.8344, 0.19, 0.6546], ["N", 0.1427, 0.1029, 0.3426], ["Al", 0.8735, 0.0907, 0.7671], ["Al", 0.8435, 0.682, 0.6281], ["O", 0.2621, 0.8007, 0.6862], ["Al", 0.0787, 0.2227, 0.3286], ["Al", 0.1326, 0.7181, 0.6409], ["N", 0.004, 0.911, 0.2702], ["O", 0.4613, 0.3159, 0.8206], ["Al", 0.3327, 0.4143, 0.5812], ["O", 0.0774, 0.1433, 0.4622], ["O", 0.6942, 0.7396, 0.7936], ["O", 0.9508, 0.2655, 0.7789], ["O", 0.1222, 0.5075, 0.5008], ["O", 0.8312, 0.6345, 0.2166], ["O", 0.3707, 0.9446, 0.4348], ["O", 0.9156, 0.859, 0.6344], ["Al", 0.983, 0.7732, 0.2315], ["N", 0.9044, 0.6026, 0.4582], ["O", 0.2865, 0.3676, 0.6576], ["O", 0.3156, 0.2924, 0.5324], ["Al", 0.8672, 0.5507, 0.7164], ["N", 0.4628, 0.2563, 0.7015], ["O", 0.4237, 0.1292, 0.3524], ["O", 0.9592, 0.6389, 0.6594], ["Al", 0.1338, 0.0561, 0.76], ["O", 0.9749, 0.7893, 0.8362], ["O", 0.3098, 0.4258, 0.4462], ["O", 0.0539, 0.5624, 0.3062], ["O", 0.4597, 0.9954, 0.7341], ["Al", 0.974, 0.9716, 0.4706], ["Al", 0.0608, 0.9033, 0.3357], ["O", 0.7349, 0.064, 0.4023], ["O", 0.2207, 0.9927, 0.7945], ["O", 0.6788, 0.2187, 0.7675], ["Al", 0.7397, 0.4337, 0.4432], ["O", 0.3518, 0.6888, 0.4733], ["Al", 0.1077, 0.2632, 0.6429], ["O", 0.954, 0.277, 0.3554], ["Al", 0.2245, 0.4107, 0.2559], ["Al", 0.2916, 0.9192, 0.5648], ["O", 0.1395, 0.6006, 0.5982], ["N", 0.2187, 0.8446, 0.8932], ["Al", 0.6186, 0.4702, 0.5437], ["O", 0.4631, 0.777, 0.7535], ["Al", 0.2938, 0.1983, 0.6811], ["Al", 0.4755, 0.8428, 0.2969], ["O", 0.6686, 0.103, 0.5465], ["O", 0.3026, 0.0736, 0.2543], ["O", 0.1642, 0.7697, 0.5178], ["Al", 0.8308, 0.6856, 0.4082], ["Al", 0.7456, 0.9404, 0.435], ["Al", 0.3566, 0.5261, 0.7019], ["O", 0.3566, 0.6977, 0.8497], ["N", 0.0035, 0.3385, 0.6644], ["O", 0.8253, 0.0589, 0.6101], ["O", 0.0393, 0.0932, 0.6642], ["O", 0.296, 0.0488, 0.5251], ["N", 0.1328, 0.7651, 0.2227], ["O", 0.9195, 0.8338, 0.5177], ["O", 0.7107, 0.3181, 0.3879], ["N", 0.5002, 0.5061, 0.7251], ["Al", 0.2741, 0.9172, 0.7399], ["Al", 0.0189, 0.7631, 0.4927], ["O", 0.8831, 0.3543, 0.5708], ["O", 0.3165, 0.7407, 0.272], ["O", 0.7109, 0.828, 0.7044], ["N", 0.669, 0.5183, 0.4], ["O", 0.4102, 0.5063, 0.2663], ["O", 0.7739, 0.6149, 0.567], ["Al", 0.8397, 0.3318, 0.7951], ["O", 0.1789, 0.991, 0.7023], ["Al", 0.4669, 0.15, 0.2834], ["Al", 0.5731, 0.0475, 0.7903], ["N", 0.2056, 0.863, 0.3367], ["Al", 0.4313, 0.8306, 0.6926], ["O", 0.4623, 0.9914, 0.2806], ["Al", 0.2348, 0.6616, 0.5371], ["Al", 0.0986, 0.9745, 0.6391], ["Al", 0.8095, 0.2347, 0.3969], ["Al", 0.9997, 0.5092, 0.4592], ["N", 0.4964, 0.005, 0.8522], ["Al", 0.5663, 0.4307, 0.6666], ["Al", 0.0884, 0.685, 0.3557], ["Al", 0.1432, 0.8409, 0.8328], ["Al", 0.2683, 0.8853, 0.2649], ["Al", 0.7651, 0.2784, 0.5243], ["N", 0.6351, 0.8067, 0.5595], ["H", 0.6822, 0.8403, 0.279], ["H", 0.7465, 0.6273, 0.2254], ["H", 0.0495, 0.1952, 0.2231], ["H", 0.4701, 0.5977, 0.2535], ["H", 0.8929, 0.4245, 0.8785], ["H", 0.411, 0.2251, 0.8334], ["H", 0.4965, 0.0822, 0.8715], ["H", 0.1499, 0.7718, 0.9165]]}, "structure_after_r2scan": {"lattice_angstrom": [[11.424, 0.0, 0.0], [-5.712, 9.894, 0.0], [0.0, 0.0, 26.046]], "sites_fractional": [["W", 0.2781, 0.6332, 0.0583], ["Se", 0.9447, 0.3003, 0.9944], ["Se", 0.9437, 0.3002, 0.123], ["W", 0.4443, 0.9686, 0.0588], ["Se", 0.1103, 0.6326, 0.9951], ["Se", 0.1116, 0.6345, 0.1214], ["W", 0.2793, 0.1351, 0.0595], ["Se", 0.9452, 0.8013, 0.9946], ["Se", 0.9452, 0.802, 0.1219], ["W", 0.4451, 0.4677, 0.0585], ["Se", 0.1123, 0.1348, 0.9949], ["Se", 0.111, 0.1336, 0.1229], ["W", 0.6114, 0.8012, 0.0581], ["Se", 0.278, 0.4667, 0.9944], ["Se", 0.2791, 0.4676, 0.1227], ["W", 0.6119, 0.3014, 0.0587], ["Se", 0.2794, 0.9711, 0.995], ["Se", 0.2787, 0.9679, 0.1236], ["W", 0.7776, 0.6336, 0.0587], ["Se", 0.4449, 0.3008, 0.9946], ["Se", 0.4461, 0.3021, 0.1234], ["W", 0.9439, 0.9682, 0.0584], ["Se", 0.6117, 0.6341, 0.9942], ["Se", 0.6114, 0.6349, 0.1226], ["W", 0.7779, 0.1337, 0.0585], ["Se", 0.4435, 0.8018, 0.994], ["Se", 0.4444, 0.8007, 0.1225], ["W", 0.9433, 0.4662, 0.0586], ["Se", 0.6114, 0.1347, 0.9945], ["Se", 0.6116, 0.1346, 0.1229], ["W", 0.1135, 0.8029, 0.0585], ["Se", 0.7776, 0.4675, 0.9943], ["Se", 0.778, 0.4673, 0.123], ["W", 0.1114, 0.3013, 0.0589], ["Se", 0.778, 0.9678, 0.994], ["Se", 0.777, 0.967, 0.1227], ["N", 0.4745, 0.3899, 0.5947], ["Al", 0.6547, 0.6619, 0.7223], ["O", 0.5693, 0.3202, 0.2857], ["Al", 0.419, 0.8404, 0.429], ["Al", 0.03, 0.4122, 0.7309], ["Al", 0.2177, 0.2647, 0.4704], ["O", 0.1216, 0.3532, 0.5808], ["Al", 0.8485, 0.7987, 0.7936], ["O", 0.643, 0.3686, 0.5039], ["Al", 0.2876, 0.1972, 0.3677], ["O", 0.409, 0.0817, 0.5939], ["Al", 0.5016, 0.54, 0.4254], ["O", 0.3891, 0.6758, 0.6581], ["O", 0.8092, 0.0068, 0.4926], ["Al", 0.2107, 0.5359, 0.4437], ["O", 0.6707, 0.6151, 0.6576], ["Al", 0.2775, 0.6703, 0.7851], ["O", 0.3564, 0.5959, 0.5569], ["O", 0.4078, 0.3681, 0.3526], ["Al", 0.3482, 0.965, 0.3618], ["O", 0.2973, 0.1849, 0.4347], ["O", 0.1285, 0.8683, 0.6072], ["N", 0.0883, 0.2286, 0.251], ["O", 0.6922, 0.4218, 0.6935], ["Al", 0.5504, 0.0727, 0.6068], ["O", 0.6555, 0.1908, 0.6532], ["O", 0.2218, 0.2307, 0.7455], ["Al", 0.5824, 0.3797, 0.3478], ["N", 0.0924, 0.5677, 0.401], ["Al", 0.3501, 0.1998, 0.5703], ["Al", 0.2479, 0.0199, 0.4587], ["O", 0.0718, 0.9149, 0.4486], ["O", 0.5162, 0.9214, 0.6373], ["Al", 0.6124, 0.8382, 0.7647], ["O", 0.196, 0.7754, 0.7837], ["O", 0.7956, 0.3579, 0.8565], ["N", 0.1831, 0.4143, 0.3261], ["N", 0.5695, 0.5976, 0.4926], ["Al", 0.3658, 0.4949, 0.334], ["O", 0.931, 0.7388, 0.3587], ["O", 0.4292, 0.8644, 0.362], ["Al", 0.4564, 0.763, 0.5997], ["Al", 0.722, 0.9994, 0.5491], ["Al", 0.4837, 0.7012, 0.5057], ["O", 0.9381, 0.9948, 0.7744], ["O", 0.5589, 0.8392, 0.4551], ["Al", 0.3512, 0.8359, 0.8728], ["O", 0.1265, 0.4945, 0.22], ["O", 0.6832, 0.0018, 0.7897], ["O", 0.8319, 0.3395, 0.4584], ["O", 0.5632, 0.806, 0.2715], ["O", 0.8135, 0.8567, 0.4191], ["Al", 0.1251, 0.633, 0.2446], ["Al", 0.4079, 0.3471, 0.7573], ["Al", 0.0571, 0.4598, 0.3436], ["O", 0.9158, 0.475, 0.7507], ["Al", 0.8259, 0.9667, 0.6629], ["O", 0.8073, 0.0866, 0.7028], ["O", 0.4491, 0.6179, 0.3802], ["Al", 0.0176, 0.4269, 0.5959], ["O", 0.2182, 0.1381, 0.6168], ["Al", 0.5896, 0.2444, 0.7064], ["N", 0.2051, 0.5243, 0.7421], ["Al", 0.1221, 0.0865, 0.2624], ["Al", 0.7193, 0.7407, 0.5318], ["O", 0.3484, 0.8195, 0.5638], ["O", 0.8192, 0.6804, 0.7424], ["Al", 0.8111, 0.1932, 0.6542], ["N", 0.1179, 0.1109, 0.3397], ["Al", 0.853, 0.0949, 0.7665], ["Al", 0.8218, 0.6871, 0.626], ["O", 0.2397, 0.8048, 0.6851], ["Al", 0.0542, 0.2304, 0.3259], ["Al", 0.1106, 0.7227, 0.6397], ["N", 0.9781, 0.9187, 0.2674], ["O", 0.4649, 0.3404, 0.8169], ["Al", 0.3097, 0.4195, 0.5793], ["O", 0.0532, 0.1481, 0.4608], ["O", 0.6744, 0.7434, 0.7926], ["O", 0.9296, 0.2701, 0.7774], ["O", 0.0988, 0.513, 0.4989], ["O", 0.8014, 0.6262, 0.227], ["O", 0.3471, 0.9519, 0.4325], ["O", 0.8943, 0.8644, 0.6331], ["Al", 0.9507, 0.7765, 0.2291], ["N", 0.8806, 0.6092, 0.4555], ["O", 0.2633, 0.3708, 0.6566], ["O", 0.2915, 0.297, 0.5305], ["Al", 0.8456, 0.5548, 0.7147], ["N", 0.4409, 0.261, 0.6993], ["O", 0.3988, 0.1365, 0.3503], ["O", 0.9368, 0.6432, 0.6576], ["Al", 0.1153, 0.0596, 0.7613], ["O", 0.9575, 0.7927, 0.8349], ["O", 0.2844, 0.4312, 0.4443], ["O", 0.0275, 0.5686, 0.3049], ["O", 0.4381, 0.9986, 0.7328], ["Al", 0.95, 0.9768, 0.4687], ["Al", 0.0352, 0.9114, 0.3325], ["O", 0.7112, 0.0715, 0.4008], ["O", 0.201, 0.9932, 0.7946], ["O", 0.6579, 0.2226, 0.7658], ["Al", 0.7172, 0.4402, 0.4407], ["O", 0.328, 0.6953, 0.4711], ["Al", 0.0855, 0.2686, 0.6416], ["O", 0.9294, 0.2839, 0.3532], ["Al", 0.198, 0.4184, 0.2523], ["Al", 0.2685, 0.9247, 0.5627], ["O", 0.1179, 0.6056, 0.5969], ["N", 0.2, 0.8323, 0.8932], ["Al", 0.5933, 0.4758, 0.5415], ["O", 0.443, 0.7799, 0.751], ["Al", 0.2699, 0.2015, 0.6806], ["Al", 0.4488, 0.8483, 0.2941], ["O", 0.6467, 0.1101, 0.5451], ["O", 0.276, 0.0812, 0.2524], ["O", 0.1403, 0.7741, 0.5164], ["Al", 0.8065, 0.6918, 0.4058], ["Al", 0.7215, 0.9471, 0.4333], ["Al", 0.3355, 0.5304, 0.6997], ["O", 0.3418, 0.6947, 0.8466], ["N", 0.9798, 0.3434, 0.6626], ["O", 0.8023, 0.0634, 0.6091], ["O", 0.0182, 0.0991, 0.6631], ["O", 0.2709, 0.0536, 0.5231], ["N", 0.1026, 0.7702, 0.2227], ["O", 0.8959, 0.8395, 0.516], ["O", 0.6868, 0.3249, 0.3853], ["N", 0.4798, 0.512, 0.7227], ["Al", 0.2529, 0.9197, 0.7398], ["Al", 0.9958, 0.7691, 0.4909], ["O", 0.8614, 0.3643, 0.5678], ["O", 0.289, 0.7456, 0.2704], ["O", 0.6912, 0.8333, 0.7035], ["N", 0.6452, 0.5245, 0.3976], ["O", 0.3837, 0.5128, 0.2638], ["O", 0.7497, 0.6201, 0.5649], ["Al", 0.8184, 0.3359, 0.794], ["O", 0.1569, 0.9956, 0.7021], ["Al", 0.4406, 0.157, 0.2808], ["Al", 0.5523, 0.0515, 0.7889], ["N", 0.18, 0.8716, 0.3349], ["Al", 0.4098, 0.8355, 0.6911], ["O", 0.4343, 0.9972, 0.2794], ["Al", 0.2121, 0.666, 0.5356], ["Al", 0.077, 0.9792, 0.6385], ["Al", 0.7851, 0.2417, 0.3945], ["Al", 0.9766, 0.5165, 0.4576], ["N", 0.4739, 0.0023, 0.8504], ["Al", 0.5439, 0.4362, 0.665], ["Al", 0.0633, 0.6929, 0.3535], ["Al", 0.1255, 0.8404, 0.8335], ["Al", 0.2398, 0.8914, 0.263], ["Al", 0.7412, 0.2853, 0.5223], ["N", 0.6119, 0.8125, 0.5575], ["H", 0.6599, 0.8527, 0.2732], ["H", 0.7107, 0.6091, 0.2295], ["H", 0.0184, 0.2027, 0.2225], ["H", 0.4467, 0.5996, 0.2485], ["H", 0.8613, 0.4195, 0.8802], ["H", 0.4261, 0.2613, 0.838], ["H", 0.4726, 0.0762, 0.8717], ["H", 0.1309, 0.761, 0.9167]]}, "definitions": "The barrier for holes is the channel's valence edge less the insulator's, and that for electrons is the insulator's conduction edge less the channel's. By our own rule, the glass's valence edge passes over one filled level for every 20 anions, which in oxides usually puts it 0.2 to 0.7 eV under the highest, and with nitrogen can put it further. Its conduction edge passes over up to as many empty levels that are spread over fewer than ten atoms.", "run_times": ["r²SCAN and HSE06 on the channel in our DFT code, 2 runs (3 to 12 atoms): 24 to 45 s each on 16 vCPUs (AMD EPYC, Intel Xeon).", "melt, quench and vibrations of the glass with PET-MAD, 6 runs (130 atoms): 1,934 to 3,005 s each on 4 vCPUs (AMD EPYC).", "r²SCAN relaxation of the glass in our DFT code, 6 runs (130 atoms): 76 to 394 s each on 16 vCPUs (AMD EPYC, Intel Xeon).", "levels of the glass in our DFT code, once with HSE06 and twice with dielectric-dependent PBE0, 6 runs (130 atoms): 138 to 437 s each on 16 vCPUs (AMD EPYC, Intel Xeon).", "melt and quench of the film with PET-MAD, 16 runs (163 atoms): 1,079 to 4,240 s each on 4 vCPUs (AMD EPYC, Intel Xeon).", "relaxation of the sheet on the film with PET-MAD and D3, 16 runs (199 atoms): 601 to 981 s each on 4 vCPUs (AMD EPYC).", "r²SCAN+rVV10 relaxation of the stack in our DFT code, 16 runs (199 atoms): 67 to 233 s each on 16 vCPUs (AMD EPYC, Intel Xeon)."]}